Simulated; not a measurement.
{"formula": "AgPtF5", "space_group": "C2/c", "property": "band gap under pressure", "method": {"name": "r²SCAN, from cells of slightly less and more volume with the shape and atoms relaxed, at 0 K", "program": "dft", "known_error": "In our tests of r²SCAN on nine mostly stiff crystals without moments, the gap's dE/d ln V was on average 1.0 eV from the measured one and its dE/dP 7 meV per GPa, though a soft crystal's error per GPa can be many times that."}, "notes": ["The slopes leave out spin–orbit coupling, which can change them.", "The remaining notes are on the crystal's structure and ground state.", "r²SCAN puts Cu's and Ag's filled d levels too high, so such a compound's gap is typically 1 to 2 eV too narrow, and can close."], "caution": "Some of these results are doubtful; see the notes after them.", "values": {"gap_slope_with_pressure_meV_per_GPa": 0.6, "gap_slope_with_log_volume_eV": -0.02, "least_direct_gap_slope_with_log_volume_eV": -0.17, "hydrostatic_bulk_modulus_GPa": 34.4}, "structure": {"cell": {"a": 8.713, "b": 9.872, "c": 6.387, "beta": 126.97}, "sites": [["Ag", "4e", 0, 0.1294, 0.25], ["Pt", "4c", 0.25, 0.25, 0], ["F", "4e", 0, 0.66, 0.25], ["F", "8f", 0.1381, 0.0827, 0.0117], ["F", "8f", 0.2436, 0.3028, 0.2881]], "relaxed_in": "r²SCAN", "starting_structure": "a guess, made by putting other elements into another crystal's structure, and relaxing or resizing it with learned potentials"}, "ground_state": {"method": "r²SCAN", "program": "dft", "energy_above_hull_meV_per_atom": 0, "band_gap_eV": 0.48, "band_gap_with_spin_orbit_eV": 0.53, "magnetic_order": "none"}, "notes_on_the_results": {"notes": ["With 2% less and more volume (steps of 0.02 in ln V), and the shape and atoms relaxed, the pressure changes by +0.74 and −0.64 GPa, which is a bulk modulus of 34.4 GPa. Each 1% of volume changes a by 0.24%, b by 0.67% and c by 0.12%, and the angles too.", "The r²SCAN gap changes by +1 meV when squeezed and by +1 meV when stretched, so dE/d ln V is −0.02 eV and dE/dP is 0.6 meV per GPa. The two sides differ, so that slope is rough.", "The least direct gap changes by +4 meV when squeezed and by −3 meV when stretched, so its dE/d ln V is −0.17 eV and its dE/dP is 5.0 meV per GPa.", "A slope of under 1 eV in the volume is within the method's error, so even its sign is unsure."]}, "run_times": {"this_property": ["r²SCAN relaxation in a fixed cell, 9 runs (14 atoms, 168 k-points): from 12 s (1 step) to 22 s (4 steps) on 16 vCPUs (AMD EPYC), summing to 2.4 min.", "r²SCAN single point with band energies, 3 runs (14 atoms): from 6 s (5×5×5 k-mesh, bands at 62 k-points) to 14 s (105 k-points, bands at 46 k-points) on 16 vCPUs (AMD EPYC), summing to 29 s.", "Together these used 46 vCPU-minutes."]}}